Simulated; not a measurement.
{"formula": "Rb2CeTbSe4", "space_group": "P2/m", "property": "band gap", "method": {"name": "HSE06, without phonons or spin–orbit coupling", "program": "our DFT code", "known_error": "We have no test on such magnets, and in our tests on 44 magnetic insulators of 3d metals HSE06 missed the measured gap by 0.7 eV on average."}, "notes": ["The least direct gap is taken within one spin.", "Real 4f levels can lie within the gap, and absorb light below it.", "Coordinates of k are in the reciprocal axes of the conventional cell.", "The remaining notes are on the crystal's structure and ground state.", "Tb is calculated as trivalent, with its 4f electrons held in the core, so their moment and levels are left out. Its PAW file is pslibrary's, regenerated with an added f projector that was set by agreement with VASP.", "r²SCAN leaves the 4f electron of trivalent Ce at the Fermi level, which can make an insulator a metal. A partly filled 4f shell has several states in r²SCAN, and a calculation can end in one that is up to 0.1 eV per atom above the lowest.", "r²SCAN+rVV10 can choose the wrong magnetic order, or give one to a crystal that really has none."], "caution": "The crystal's structure or ground state is in some doubt; see the notes after the results.", "values": {"band_gap_eV": 2.79, "gap_type": "between opposite spins", "valence_top_at": "Γ", "conduction_bottom_at": "zone-boundary point k = (0.5, 0.5, −0.5)", "least_direct_gap_eV": 2.82, "least_direct_gap_at": "Γ"}, "structure": {"cell": {"a": 7.453, "b": 4.297, "c": 8.269, "beta": 107.41}, "sites": [["Rb", "1a", 0, 0, 0], ["Rb", "1e", 0.5, 0.5, 0], ["Ce", "1f", 0, 0.5, 0.5], ["Tb", "1g", 0.5, 0, 0.5], ["Se", "2m", 0.2422, 0, 0.7019], ["Se", "2n", 0.2749, 0.5, 0.3011]], "relaxed_in": "r²SCAN+rVV10", "starting_structure": "a calculated one from the Alexandria database"}, "ground_state": {"method": "r²SCAN+rVV10", "program": "our DFT code", "energy_above_hull_meV_per_atom": 5, "band_gap_eV": 0.86, "magnetic_order_without_the_4f_moments_of_Tb": "ferromagnetic", "kind_of_order_is_decided_in_this_method": false}, "notes_on_the_results": {"notes": ["The valence top is in the minority spin, and the conduction bottom in the other.", "The remaining notes are on the crystal's structure and ground state.", "The magnetic order is undecided, since the lowest states are too close to rank with confidence.", "The magnetic order is in doubt, since the runs that ranked the orders may have filled the orbitals differently."]}, "run_times": {"this_property": ["Our DFT code, HSE06 single point with band energies (8 atoms, 45 k-points, bands at 8 k-points, spin-polarised): 6.1 min on 16 vCPUs (Intel Xeon)."]}}